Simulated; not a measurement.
{"formula": "CoBO3", "space_group": "R-3c", "property": "large polarons", "method": {"name": "r²SCAN+U (U = 2.3 eV on Co), by Fröhlich's model and Feynman's solution of it, from the band masses, the Born charges and the vibrations at Γ", "program": "dft", "known_error": "In our tests on six simple semiconductors and halides, the electrons' coupling lay within 20% of the value that follows from measurements in five (listed by Devreese, arXiv:cond-mat/0004497) and was half of it in CuCl (whose measured phonon we took from memory), and holes, edges of d or f bands and compounds of Pb, Bi or Po weren't tested."}, "notes": ["Masses are in electron masses, at the polar phonons' energy from each band edge, and α is the Fröhlich coupling. The model leaves out short-range forces, which can trap a carrier whatever its α.", "Here k is in the reciprocal vectors of the cell that is given.", "The remaining notes are on the crystal's structure and ground state.", "In a compound of low-spin Fe, Co or Ni without moments, the gap in r²SCAN+U can be too wide as well as too narrow."], "values": {"electron_frohlich_coupling": 0.833, "electron_polaron_binding_meV": 85, "electron_polaron_mass_m_e": 2.4, "hole_frohlich_coupling": 0.792, "hole_polaron_binding_meV": 84, "hole_polaron_mass_m_e": 2.4, "mean_longitudinal_polar_phonon_meV": 102}, "structure": {"cell": {"a": 4.456, "c": 13.67}, "sites": [["Co", "6b", 0, 0, 0], ["B", "6a", 0, 0, 0.25], ["O", "18e", 0.3081, 0, 0.25]], "relaxed_in": "r²SCAN+U (U = 2.3 eV on Co)", "starting_structure": "a calculated one from the Open Quantum Materials Database"}, "ground_state": {"method": "r²SCAN+U", "program": "dft", "energy_above_hull_meV_per_atom": 49, "magnetic_order": "none"}, "notes_on_the_results": {"notes": ["ε∞ is 5.72 and ε₀ is 7.97, and 1/ε∞ − 1/ε₀, as a mean over directions, is 0.0496. The longitudinal polar modes that screen most lie between 47 and 168 meV. One mean stands for them only roughly.", "Electrons, at the zone-boundary point k = (0, 0.5, 1): the conductivity mass is 2.0, and α uses ⟨√m⟩² = 2.0. Summed over the polar modes, α is 0.83, and with a mean phonon of 101 meV the length √(ħ/2mω) is 4.4 Å. That is only a few atomic spacings, so the model's values are rough. The polaron is bound by 85.3 meV, and its mass is 2.4. With the band's anisotropy, the coupling adds to the polaron's mass, to first order, as α = 1.00 would in a round band. By direction and band, the masses run from about 0.96 to 6.7 or more, so one mass stands for them only roughly.", "Holes, at a point near k = (0.22, 0.39, 1): the conductivity mass is 2.1, and α uses ⟨√m⟩² = 1.9. Summed over the polar modes, α is 0.79, and with a mean phonon of 104 meV the length √(ħ/2mω) is 4.3 Å. That is only a few atomic spacings, so the model's values are rough. The polaron is bound by 83.6 meV, and its mass is 2.4. With the band's anisotropy, the coupling adds to the polaron's mass, to first order, as α = 0.93 would in a round band.", "Each band within 0.12 eV of an edge is calculated out to 0.4 Å⁻¹ from it, and interpolated smoothly between the calculated directions. The conductivity mass is from the carriers' mean squared speed in those bands, by Boltzmann's weights. Their kT is set to two fifths of the phonons' energy, so that a parabolic band's current would be carried at that energy.", "For the coupling and the range of masses, a band is taken as a parabola in each direction, which understates α and the polaron's mass where it flattens further out. Where it doesn't reach the phonons' energy, the parabola is fitted where it comes nearest to that, and is rough. In the coupling, a split-off band counts by its Boltzmann factor at 300 K, or is left out if it's over 0.04 eV away and flat in some direction. A polaron's mass is the conductivity mass times the factor that Feynman's whole solution gives for the ellipsoid that best fits its band."]}, "run_times": {"this_property": ["r²SCAN+U DFPT Γ-point phonons, permittivity and Born charges with their ground state (10 atoms, 200 k-points, further k-points of its own for the field's response): 20 s on 16 vCPUs (AMD EPYC).", "r²SCAN+U single point with band energies, 3 runs (10 atoms, 480 k-points): from 14 s (bands at 98 k-points) to 15 s (bands at 1 k-point) on 4 vCPUs, summing to 43 s.", "Together these used 8.2 vCPU-minutes."]}}